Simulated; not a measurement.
{"formula": "Na4SnCl6", "space_group": "Cmcm", "property": "Mössbauer parameters", "of": {"nucleus": "119Sn"}, "method": {"name": "r²SCAN", "program": "dft", "known_error": "In our tests its isomer shifts missed 27 measured ones by 0.12 mm/s on average, and its splittings were typically a quarter off, and too large for tin(II)."}, "notes": ["The parameters are for atoms at rest. Velocities are for the γ ray of 23.87 keV. The splitting has the sign of eQVzz, for the excited level's tabulated quadrupole moment Q of −132 mb (Stone, IAEA, INDC(NDS)-0833, 2021).", "The isomer shift is against CaSnO₃ or SnO₂, from the density at the nucleus by a straight line that is fitted to the measured shifts of 27 sites. How well it ranks similar crystals hasn't been tested.", "Spin–orbit coupling is left out, which can move the gradients at and beside Sn. In our tests it moved some heavy elements' by next to nothing, and Bi's in Bi₂Se₃ by over half.", "The remaining notes are on the crystal's structure and ground state.", "The gap of a halide in r²SCAN is typically 25 to 35% too narrow, by our tests.", "With spin–orbit coupling a gap in r²SCAN is usually too narrow, so it needn't be nearer the real one than the gap without."], "values": {"sites": {"Sn": {"isomer_shift_mm_per_s": 4.39, "quadrupole_splitting_mm_per_s": -0.6, "Vzz_1e21_V_per_m2": 6.81, "asymmetry": 0.59, "Vzz_axis": "along c"}}}, "structure": {"cell": {"a": 3.949, "b": 13.071, "c": 20.038}, "sites": [["Na", "8f", 0, 0.0947, 0.1253], ["Na", "8f", 0, 0.3604, 0.04], ["Sn", "4c", 0, 0.8441, 0.25], ["Cl", "4a", 0, 0, 0], ["Cl", "4c", 0, 0.19, 0.25], ["Cl", "8f", 0, 0.2709, 0.5872], ["Cl", "8f", 0, 0.45, 0.1643]], "relaxed_in": "r²SCAN", "starting_structure": "a calculated one from the Alexandria database"}, "ground_state": {"method": "r²SCAN", "program": "dft", "energy_above_hull_meV_per_atom": 25, "magnetic_order": "none"}, "notes_on_the_results": {"notes": ["By Löwdin's projections, Sn's valence shell holds 1.96 s and 1.23 p electrons, of which the p orbital along the axis of Vzz holds 0.37 electrons, and the two across it 0.43 each on average. These counts move charge from anions to cations, so they compare only between sites with like neighbours, and to about 0.03 electron. In our tests an imbalance of under 0.2 electron followed the gradient poorly. In a few test crystals an s electron was worth about +3.6 mm/s of shift, and a p electron −0.4."]}, "run_times": {"this_property": ["r²SCAN single point with electric field gradients (22 atoms, 80 k-points): 26 s on 16 vCPUs (Intel Xeon).", "r²SCAN single point (22 atoms, 80 k-points): 24 s on 16 vCPUs (Intel Xeon).", "Together these used 13 vCPU-minutes."]}}